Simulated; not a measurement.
{"formula": "PbTe", "space_group": "Fm-3m", "property": "sound speeds, the Debye temperature, and rough estimates of the thermal conductivity", "method": {"name": "Christoffel's equation for sound, starting from the crystal as relaxed in rVV10", "program": "VASP 6.6.1", "run_in": "rVV10", "by_quantity": ["Debye temperature, longitudinal speed of sound, transverse speed of sound: rVV10, from the elastic constants"], "in_general": "The elastic constants, from strained cells in the ground state's own method, give the speeds and the Debye temperature. Cahill's model gives the conductivity of a glass, and Slack's formula a rough one for the crystal, with no scattering calculated and the anharmonicity guessed from Poisson's ratio. In our test on 51 measured crystals, with r²SCAN's elastic constants, Slack's was typically off by a factor of 2.6, either way. The ground state's own program gives the stresses. Our own scripts fit the elastic constants to them, and apply the published formulas."}, "structure": {"cell": {"a": 6.608}, "sites": [["Pb", "4a", 0, 0, 0], ["Te", "4b", 0.5, 0.5, 0.5]], "relaxed_in": "rVV10", "starting_structure": "a measured one from the Crystallography Open Database"}, "values": {"longitudinal_sound_speed_of_a_polycrystal_in_km/s": 3.07, "shear_sound_speed_of_a_polycrystal_in_km/s": 1.76, "Debye_mean_of_the_sound_speeds_in_km/s": 1.86, "highest_sound_speed_in_any_direction_in_km/s": 3.76, "lowest_sound_speed_in_any_direction_in_km/s": 1.32, "acoustic_impedance_of_a_polycrystal_in_MRayl": 23.7, "Debye_temperature_from_the_elastic_constants_in_K": 167, "least_lattice_thermal_conductivity_at_300_K_by_Cahill's_model_in_W/(m_K)": 0.33, "lattice_thermal_conductivity_at_300_K_by_Slack's_formula_in_W/(m_K)": 7.4}, "notes_on_the_results": {"notes": ["Sound, from the elastic constants by VASP's rVV10: in a polycrystal 3.07 km/s lengthwise and 1.76 in shear, from a bulk modulus of 40.9 GPa, a shear modulus of 23.8 GPa and a density of 7.71 g/cm³. Its acoustic impedance is 23.7 MRayl.", "The three waves' speeds in km/s are 3.76, 1.32 and 1.32 along a. Over all directions they range from 1.32 to 3.76.", "Debye temperature: 167 K, from a mean speed of 1.86 km/s, which is over the single crystal's directions and weights the slowest waves most.", "Cahill's model gives 0.33 W/(m K) at 300 K for the conductivity that its lattice would have as a glass, which is roughly the least that it could have.", "Slack's formula gives 7.4 W/(m K) at 300 K, for 2 atoms in the primitive cell and a Grüneisen parameter of 1.53, which is only guessed from Poisson's ratio, 0.26. No scattering of phonons was calculated."]}, "run_times": {"this_calculation": ["The learned potential PET-OMat, finite-difference Hessian to precondition DFT's relaxation, 2 runs (2 atoms): 1 s each on 4 vCPUs (AMD EPYC).", "VASP, rVV10 relaxation in a fixed cell for the elastic constants, 2 runs (2 atoms, 6×6×6 k-mesh, 1 step): 22 to 28 s each on 16 vCPUs (Intel Xeon).", "Together these used 13 vCPU-minutes."]}}